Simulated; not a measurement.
{"material": "WNi₄ on GaN(0001)", "family": "contacts to nitride semiconductors", "design": {"semiconductor": "GaN", "face": "(0001)", "contact": "WNi4"}, "name": "WNi₄ on GaN(0001)", "semiconductor": "GaN", "semiconductor_face": "(0001)", "contact": "WNi4", "contact_structure": "relaxed from COD 1523560", "contact_space_group": "I4/m", "spin": "none, so any magnetic order is left out", "terminating_element": null, "segregated_element": null, "method": "Periodic cells of alternating semiconductor and contact, each with two interfaces and its own orientation of the contact, which takes the strain. The learned potential PET-MAD chose each cell's endings and arrangement. Our DFT code then relaxed all but the semiconductor's middle in r²SCAN (PAW, 480 eV). A barrier joins r²SCAN's Fermi level to the bulk's HSE06 band edges through the electrostatic potential in that middle, with spin–orbit coupling in the valence edge. It is the named face's, and the interface energy is the mean of that face's and the opposite one's. The interface energy is against the bulk semiconductor and the strained contact, whose strain energy is the learned potential's, at the chemical potentials given, which are in the middle of any range that is left free, and against the pure element for any added atoms. That with no reservoir has each cell at the potentials that favour it least, of those that the two crystals allow. A relaxation has settled once its forces are under 0.12 eV/Å and the next step promises under 0.03 eV, or once they are under 0.35 eV/Å and two steps have gained under 0.03 eV.", "check_against_measurements": {"summary": "This method failed its comparison with measurements on such contacts. Against published electron barriers of 13 contacts on GaN and AlN, it was 1.16 eV off (root mean square), though studies of n-type and p-type layers differ by more than that among themselves. Within one study, the difference between two contacts was 1.00 eV off, which is worse than the 0.42 eV of predicting none. AlGaN₂, BN, most compounds and interface energies are unchecked. That comparison came before the search was made to favour stoichiometric faces, and a rerun of most of its cases was still worse than predicting none. The calculated gaps of GaN and AlN are 3.15 and 5.61 eV, against a measured 3.43 (Liu et al., MRS Proceedings) and 6.02 (Physical Review B 82, 075208, 2010). So these values are this method's, and aren't known to be a real contact's.", "properties": {}}, "notes": ["on this polar face the barrier is rough, as the potential's slope in the semiconductor's middle is followed in a straight line to the face", "every interface is clean and at 0 K; the search lets the outer 3 to 4 Å of each crystal mix, which for a reactive metal can take up most or all of the contact, as that may be only 11 Å thick", "the search is short and can miss the lowest arrangement, and the barriers have no image lowering or band bending", "the k-mesh is shifted to leave out the zone's centre, so states at a band's very edge aren't sampled; a negative barrier means that the Fermi level lies in the band, and its size is rough", "VASP supplied the band edges' small steps from the k-mesh to the true extrema, and the spin–orbit shift", "in choosing the cells, any more or less N than a stoichiometric face has was priced at whichever end of the semiconductor's range of chemical potentials favours it least", "the search could add or remove outer atoms, so the element that meets the contact needn't be the one that usually ends this face"], "electron_barrier_eV": 0.93, "hole_barrier_eV": 2.22, "hse06_band_gap_eV": 3.15, "interface_energy_J_per_m2": 2.37, "interface_energy_with_no_reservoir_J_per_m2": 2.4, "values_are": "means over the cells", "cells_without_a_result": 0, "barrier_standard_error_eV": 0.16, "barrier_standard_error_is": "from the 0.27 eV by which such a contact's cells usually scatter", "chemical_potentials_against_the_elements_eV": {"Ga": -0.65, "N": -0.65, "W": -0.15, "Ni": -0.04}, "cells": [{"contact_face": "(110)", "contact_strains_percent": [4.9, -5.0], "area_angstrom2": 70.4, "formula": "Ga72N72Ni66W15", "electron_barrier_eV": 0.89, "hole_barrier_eV": 2.26, "interface_energy_J_per_m2": 2.44, "rough_electron_barrier_at_the_opposite_face_eV": 1.71, "k_mesh": [4, 2, 1], "largest_force_eV_per_angstrom": 0.076, "relaxation_settled": true, "thickest_mixed_layer_angstrom": 0.0, "contact_atoms": 81, "contact_atoms_over_3.6_angstrom_from_the_semiconductors": 52, "structure_from_the_learned_potential": {"lattice_angstrom": [[6.377, 0.0, 0.0], [0.0, 11.045, 0.0], [2.664, -0.046, 36.961]], "species": ["Ni", "Ni", "Ni", "Ni", "Ni", "Ni", "Ni", "Ni", "Ni", "Ni", "W", "W", "W", "W", "W", "Ni", "Ni", "Ni", "Ni", "Ni", "Ni", "Ni", "Ni", "Ni", "Ni", "N", "N", "N", "N", "N", "N", "N", "N", "Ga", "Ga", "Ga", "Ga", "Ga", "Ga", "Ga", "Ga", "N", "N", "N", "N", "N", "N", "N", "N", "Ga", "Ga", "Ga", "Ga", "Ga", "Ga", "Ga", "Ga", "N", "N", "N", "N", "N", "N", "N", "N", "Ga", "Ga", "Ga", "Ga", "Ga", "Ga", "Ga", "Ga", "N", "N", "N", "N", "N", "N", "N", "N", "Ga", "Ga", "Ga", "Ga", "Ga", "Ga", "Ga", "Ga", "N", "N", "N", "N", "N", "N", "N", "N", "Ga", "Ga", "Ga", "Ga", "Ga", "Ga", "Ga", "Ga", "N", "N", "N", "N", "N", "N", "N", "N", "Ga", "Ga", "Ga", "Ga", "Ga", "Ga", "Ga", "Ga", "N", "N", "N", "N", "N", "N", "N", "N", "Ga", "Ga", "Ga", "Ga", "Ga", "Ga", "Ga", "Ga", "N", "N", "N", "N", "N", "N", "N", "N", "Ga", "Ga", "Ga", "Ga", "Ga", "Ga", "Ga", "Ga", "N", "N", "N", "N", "N", "N", "N", "N", "Ga", "Ga", "Ga", "Ga", "Ga", "Ga", "Ga", "Ga", "Ni", "Ni", "Ni", "Ni", "Ni", "Ni", "Ni", "Ni", "Ni", "Ni", "Ni", "Ni", "Ni", "Ni", "Ni", "Ni", "W", "W", "W", "W", "W", "Ni", "Ni", "Ni", "Ni", "Ni", "Ni", "Ni", "Ni", "Ni", "Ni", "Ni", "Ni", "Ni", "Ni", "Ni", "Ni", "Ni", "Ni", "Ni", "Ni", "W", "W", "W", "W", "W", "Ni", "Ni", "Ni", "Ni", "Ni", "Ni", "Ni", "Ni", "Ni", "Ni"], "cartesian_positions_angstrom": [[1.548, 7.987, -15.588], [2.857, 1.324, -15.553], [4.076, 5.763, -15.55], [0.332, 3.49, -15.521], [5.548, 10.16, -15.48], [0.021, 5.94, -14.814], [5.131, 1.559, -14.71], [3.749, 8.266, -14.654], [2.547, 3.895, -14.612], [1.449, 10.268, -14.57], [1.027, 1.59, -13.938], [2.259, 6.3, -13.915], [6.187, 8.332, -13.884], [3.813, 10.662, -13.873], [5.012, 4.042, -13.859], [4.619, 6.47, -13.264], [3.268, 2.113, -13.236], [6.134, 10.746, -12.754], [1.905, 8.503, -12.714], [0.285, 5.556, -12.488], [1.267, 3.307, -12.401], [4.429, 8.702, -12.371], [5.39, 2.215, -12.365], [3.117, 4.753, -12.351], [2.224, -0.006, -12.29], [1.62, 8.275, -10.798], [6.349, 11.03, -10.793], [0.058, 5.533, -10.642], [3.24, 5.463, -10.63], [4.851, 2.723, -10.627], [4.773, 8.33, -10.608], [3.087, 0.036, -10.614], [1.581, 2.802, -10.612], [0.019, 7.392, -10.131], [3.185, 7.333, -10.116], [4.733, 10.193, -10.083], [3.197, 1.878, -10.076], [4.858, 4.576, -10.059], [1.529, 10.066, -10.029], [0.053, 1.784, -10.006], [1.621, 4.626, -9.962], [0.005, 7.373, -8.138], [3.182, 7.356, -8.132], [4.769, 10.149, -8.113], [3.193, 1.856, -8.099], [4.807, 4.598, -8.091], [1.568, 10.11, -8.088], [0.018, 1.82, -8.065], [1.605, 4.609, -8.034], [4.78, 8.291, -7.508], [3.172, 0.011, -7.476], [4.792, 2.759, -7.46], [3.216, 5.529, -7.458], [1.595, 8.265, -7.465], [0.004, 5.545, -7.456], [1.606, 2.759, -7.438], [6.36, 11.031, -7.435], [-0.004, -0.006, -5.492], [3.182, 11.045, -5.516], [1.596, 2.761, -5.492], [6.379, 5.53, -5.503], [4.787, 2.76, -5.504], [3.199, 5.526, -5.504], [1.596, 8.28, -5.511], [4.783, 8.286, -5.534], [4.774, 10.12, -4.873], [1.595, 10.121, -4.87], [6.378, 1.84, -4.865], [4.789, 4.603, -4.868], [3.192, 1.839, -4.868], [1.599, 4.608, -4.871], [6.373, 7.37, -4.872], [3.195, 7.366, -4.873], [4.783, 10.125, -2.917], [1.594, 10.125, -2.917], [6.377, 1.841, -2.917], [4.783, 4.602, -2.917], [3.188, 1.841, -2.917], [1.594, 4.602, -2.917], [6.377, 7.363, -2.917], [3.188, 7.363, -2.917], [0.0, 0.0, -2.277], [3.188, 11.045, -2.277], [1.594, 2.761, -2.277], [6.377, 5.522, -2.277], [4.783, 2.761, -2.277], [3.188, 5.522, -2.277], [1.594, 8.284, -2.277], [4.783, 8.284, -2.277], [0.0, 0.0, -0.32], [3.188, 11.045, -0.32], [1.594, 2.761, -0.32], [6.377, 5.522, -0.32], [4.783, 2.761, -0.32], [3.188, 5.522, -0.32], [1.594, 8.284, -0.32], [4.783, 8.284, -0.32], [4.783, 10.125, 0.32], [1.594, 10.125, 0.32], [6.377, 1.841, 0.32], [4.783, 4.602, 0.32], [3.188, 1.841, 0.32], [1.594, 4.602, 0.32], [6.377, 7.363, 0.32], [3.188, 7.363, 0.32], [4.783, 10.125, 2.277], [1.594, 10.125, 2.277], [6.377, 1.841, 2.277], [4.783, 4.602, 2.277], [3.188, 1.841, 2.277], [1.594, 4.602, 2.277], [6.377, 7.363, 2.277], [3.188, 7.363, 2.277], [0.0, 0.0, 2.917], [3.188, 11.045, 2.917], [1.594, 2.761, 2.917], [6.377, 5.522, 2.917], [4.783, 2.761, 2.917], [3.188, 5.522, 2.917], [1.594, 8.284, 2.917], [4.783, 8.284, 2.917], [-0.002, -0.012, 4.879], [3.183, 11.038, 4.881], [1.591, 2.759, 4.872], [6.377, 5.53, 4.876], [4.776, 2.762, 4.879], [3.192, 5.53, 4.875], [1.599, 8.281, 4.878], [4.782, 8.284, 4.882], [4.777, 10.121, 5.517], [1.592, 10.114, 5.518], [6.373, 1.83, 5.484], [4.784, 4.61, 5.499], [3.181, 1.832, 5.497], [1.598, 4.607, 5.48], [6.381, 7.375, 5.511], [3.19, 7.369, 5.521], [1.603, 4.609, 7.43], [6.367, 1.823, 7.44], [0.011, 7.386, 7.475], [4.768, 10.121, 7.486], [1.588, 10.102, 7.49], [4.791, 4.613, 7.469], [3.194, 7.367, 7.494], [3.167, 1.829, 7.468], [4.778, 2.754, 8.016], [1.562, 2.779, 8.039], [0.032, 5.546, 8.061], [3.178, 5.523, 8.089], [3.168, 11.028, 8.107], [6.373, 11.031, 8.094], [4.793, 8.283, 8.125], [1.605, 8.271, 8.163], [1.526, 2.79, 9.987], [4.771, 2.745, 9.987], [0.067, 5.566, 10.005], [6.362, 11.022, 10.046], [3.176, 5.501, 10.062], [4.801, 8.293, 10.101], [3.125, 11.028, 10.109], [1.625, 8.247, 10.168], [4.861, 4.65, 10.511], [3.094, 1.888, 10.545], [0.009, 1.783, 10.686], [4.735, 10.168, 10.759], [6.358, 7.344, 10.823], [3.278, 7.305, 10.808], [1.592, 4.602, 10.828], [1.529, 10.095, 10.859], [4.703, 2.881, 12.04], [1.707, 7.887, 12.515], [3.252, 0.886, 12.654], [0.602, 3.22, 12.644], [4.266, 5.368, 12.684], [5.925, 9.523, 12.694], [0.326, 5.653, 13.191], [5.665, 1.001, 13.19], [4.191, 7.811, 13.215], [2.84, 3.498, 13.314], [1.753, 10.206, 13.333], [2.546, 5.995, 14.102], [4.063, 10.215, 14.096], [1.451, 1.506, 14.154], [5.207, 3.667, 14.165], [0.115, 7.943, 14.259], [3.787, 1.701, 14.857], [2.456, 8.351, 14.894], [4.958, 6.107, 14.925], [1.14, 3.957, 14.963], [6.337, 10.509, 14.962], [3.446, 4.172, 15.733], [6.055, 1.924, 15.745], [2.286, 10.795, 15.732], [4.752, 8.547, 15.77], [0.897, 6.315, 15.832], [0.687, 8.765, 16.601], [1.98, 2.165, 16.555], [3.184, 6.587, 16.578], [4.532, 11.007, 16.565], [5.732, 4.358, 16.595], [2.983, 9.022, 17.363], [4.255, 2.387, 17.35], [5.485, 6.795, 17.378], [0.469, 0.17, 17.354], [1.686, 4.566, 17.383], [1.402, 7.015, 18.213], [2.733, 0.397, 18.184], [3.958, 4.81, 18.194], [5.279, 9.237, 18.191], [0.17, 2.598, 18.192], [3.702, 7.255, 18.995], [5.046, 0.634, 18.98], [6.274, 5.042, 19.005], [1.215, 9.477, 19.017], [2.463, 2.82, 19.015], [3.545, 9.707, 19.802], [4.78, 3.072, 19.818], [6.016, 7.506, 19.811], [0.97, 0.857, 19.827], [2.198, 5.258, 19.812], [1.894, 7.724, 20.673], [3.249, 1.031, 20.633], [4.484, 5.499, 20.632], [5.842, 9.948, 20.676], [0.664, 3.308, 20.698]]}, "structure_relaxed_in_r2scan": {"lattice_angstrom": [[6.377, 0.0, 0.0], [0.0, 11.045, 0.0], [2.664, -0.082, 36.952]], "species": ["Ni", "Ni", "Ni", "Ni", "Ni", "Ni", "Ni", "Ni", "Ni", "Ni", "W", "W", "W", "W", "W", "Ni", "Ni", "Ni", "Ni", "Ni", "Ni", "Ni", "Ni", "Ni", "Ni", "N", "N", "N", "N", "N", "N", "N", "N", "Ga", "Ga", "Ga", "Ga", "Ga", "Ga", "Ga", "Ga", "N", "N", "N", "N", "N", "N", "N", "N", "Ga", "Ga", "Ga", "Ga", "Ga", "Ga", "Ga", "Ga", "N", "N", "N", "N", "N", "N", "N", "N", "Ga", "Ga", "Ga", "Ga", "Ga", "Ga", "Ga", "Ga", "N", "N", "N", "N", "N", "N", "N", "N", "Ga", "Ga", "Ga", "Ga", "Ga", "Ga", "Ga", "Ga", "N", "N", "N", "N", "N", "N", "N", "N", "Ga", "Ga", "Ga", "Ga", "Ga", "Ga", "Ga", "Ga", "N", "N", "N", "N", "N", "N", "N", "N", "Ga", "Ga", "Ga", "Ga", "Ga", "Ga", "Ga", "Ga", "N", "N", "N", "N", "N", "N", "N", "N", "Ga", "Ga", "Ga", "Ga", "Ga", "Ga", "Ga", "Ga", "N", "N", "N", "N", "N", "N", "N", "N", "Ga", "Ga", "Ga", "Ga", "Ga", "Ga", "Ga", "Ga", "N", "N", "N", "N", "N", "N", "N", "N", "Ga", "Ga", "Ga", "Ga", "Ga", "Ga", "Ga", "Ga", "Ni", "Ni", "Ni", "Ni", "Ni", "Ni", "Ni", "Ni", "Ni", "Ni", "Ni", "Ni", "Ni", "Ni", "Ni", "Ni", "W", "W", "W", "W", "W", "Ni", "Ni", "Ni", "Ni", "Ni", "Ni", "Ni", "Ni", "Ni", "Ni", "Ni", "Ni", "Ni", "Ni", "Ni", "Ni", "Ni", "Ni", "Ni", "Ni", "W", "W", "W", "W", "W", "Ni", "Ni", "Ni", "Ni", "Ni", "Ni", "Ni", "Ni", "Ni", "Ni"], "cartesian_positions_angstrom": [[1.549, 8.012, -15.56], [2.858, 1.362, -15.543], [4.064, 5.809, -15.527], [0.336, 3.533, -15.512], [5.549, 10.204, -15.45], [0.01, 5.987, -14.813], [5.136, 1.597, -14.707], [3.744, 8.319, -14.638], [2.556, 3.923, -14.617], [1.468, 10.283, -14.574], [1.023, 1.584, -13.961], [2.234, 6.3, -13.934], [6.174, 8.366, -13.903], [3.796, 10.703, -13.901], [5.014, 4.071, -13.884], [4.605, 6.509, -13.251], [3.273, 2.155, -13.23], [6.113, 10.782, -12.763], [1.902, 8.499, -12.711], [0.265, 5.571, -12.501], [1.261, 3.31, -12.414], [4.421, 8.734, -12.368], [5.384, 2.219, -12.358], [3.125, 4.78, -12.354], [2.212, 0.01, -12.294], [1.613, 8.262, -10.789], [6.343, 11.027, -10.771], [0.06, 5.518, -10.642], [3.243, 5.461, -10.625], [4.837, 2.719, -10.628], [4.771, 8.308, -10.612], [3.084, 0.012, -10.619], [1.582, 2.792, -10.622], [0.014, 7.38, -10.126], [3.18, 7.327, -10.11], [4.734, 10.18, -10.082], [3.189, 1.858, -10.079], [4.86, 4.57, -10.053], [1.519, 10.054, -10.036], [0.048, 1.78, -10.008], [1.619, 4.614, -9.967], [0.004, 7.364, -8.132], [3.182, 7.349, -8.127], [4.767, 10.138, -8.111], [3.192, 1.845, -8.099], [4.809, 4.59, -8.087], [1.566, 10.101, -8.089], [0.018, 1.817, -8.065], [1.608, 4.6, -8.035], [4.779, 8.282, -7.505], [3.169, -0.0, -7.478], [4.791, 2.751, -7.46], [3.216, 5.521, -7.456], [1.593, 8.259, -7.464], [0.006, 5.535, -7.454], [1.607, 2.752, -7.438], [6.36, 11.025, -7.44], [-0.005, -0.007, -5.494], [3.181, 11.043, -5.515], [1.597, 2.759, -5.49], [6.38, 5.528, -5.5], [4.786, 2.757, -5.503], [3.199, 5.523, -5.502], [1.596, 8.278, -5.508], [4.782, 8.284, -5.531], [4.774, 10.118, -4.876], [1.593, 10.119, -4.872], [6.378, 1.838, -4.868], [4.789, 4.6, -4.87], [3.192, 1.836, -4.87], [1.6, 4.606, -4.873], [6.373, 7.367, -4.874], [3.194, 7.364, -4.875], [4.783, 10.125, -2.917], [1.594, 10.125, -2.917], [6.377, 1.841, -2.917], [4.783, 4.602, -2.917], [3.188, 1.841, -2.917], [1.594, 4.602, -2.917], [6.377, 7.363, -2.917], [3.188, 7.363, -2.917], [0.0, 0.0, -2.277], [3.188, 11.045, -2.277], [1.594, 2.761, -2.277], [6.377, 5.522, -2.277], [4.783, 2.761, -2.277], [3.188, 5.522, -2.277], [1.594, 8.284, -2.277], [4.783, 8.284, -2.277], [0.0, 0.0, -0.32], [3.188, 11.045, -0.32], [1.594, 2.761, -0.32], [6.377, 5.522, -0.32], [4.783, 2.761, -0.32], [3.188, 5.522, -0.32], [1.594, 8.284, -0.32], [4.783, 8.284, -0.32], [4.783, 10.125, 0.32], [1.594, 10.125, 0.32], [6.377, 1.841, 0.32], [4.783, 4.602, 0.32], [3.188, 1.841, 0.32], [1.594, 4.602, 0.32], [6.377, 7.363, 0.32], [3.188, 7.363, 0.32], [4.783, 10.125, 2.277], [1.594, 10.125, 2.277], [6.377, 1.841, 2.277], [4.783, 4.602, 2.277], [3.188, 1.841, 2.277], [1.594, 4.602, 2.277], [6.377, 7.363, 2.277], [3.188, 7.363, 2.277], [0.0, 0.0, 2.917], [3.188, 11.045, 2.917], [1.594, 2.761, 2.917], [6.377, 5.522, 2.917], [4.783, 2.761, 2.917], [3.188, 5.522, 2.917], [1.594, 8.284, 2.917], [4.783, 8.284, 2.917], [-0.001, -0.011, 4.878], [3.184, 11.04, 4.879], [1.591, 2.761, 4.872], [6.376, 5.532, 4.876], [4.775, 2.764, 4.879], [3.192, 5.531, 4.874], [1.6, 8.282, 4.877], [4.783, 8.285, 4.881], [4.778, 10.121, 5.52], [1.594, 10.114, 5.52], [6.372, 1.832, 5.486], [4.783, 4.612, 5.502], [3.179, 1.832, 5.501], [1.598, 4.609, 5.486], [6.382, 7.376, 5.513], [3.192, 7.369, 5.524], [1.601, 4.609, 7.433], [6.364, 1.823, 7.437], [0.014, 7.386, 7.473], [4.771, 10.12, 7.484], [1.592, 10.102, 7.486], [4.788, 4.614, 7.468], [3.199, 7.365, 7.492], [3.166, 1.826, 7.468], [4.776, 2.753, 8.022], [1.56, 2.777, 8.05], [0.03, 5.547, 8.071], [3.176, 5.524, 8.106], [3.172, 11.024, 8.123], [6.376, 11.029, 8.103], [4.796, 8.284, 8.141], [1.609, 8.27, 8.163], [1.525, 2.786, 9.992], [4.765, 2.752, 9.979], [0.06, 5.566, 10.012], [6.376, 11.027, 10.045], [3.167, 5.505, 10.074], [4.814, 8.295, 10.107], [3.139, 11.023, 10.11], [1.638, 8.256, 10.143], [4.852, 4.648, 10.527], [3.097, 1.883, 10.556], [-0.006, 1.787, 10.692], [4.755, 10.173, 10.797], [6.38, 7.353, 10.829], [3.285, 7.316, 10.827], [1.579, 4.594, 10.849], [1.539, 10.092, 10.873], [4.678, 2.894, 12.075], [1.723, 7.934, 12.519], [3.267, 0.925, 12.68], [0.585, 3.18, 12.651], [4.269, 5.38, 12.697], [5.947, 9.519, 12.718], [0.347, 5.622, 13.176], [5.683, 0.979, 13.161], [4.181, 7.806, 13.221], [2.807, 3.544, 13.319], [1.765, 10.255, 13.322], [2.535, 6.005, 14.091], [4.063, 10.207, 14.047], [1.442, 1.508, 14.146], [5.199, 3.652, 14.168], [0.103, 7.888, 14.233], [3.784, 1.715, 14.884], [2.443, 8.361, 14.897], [4.957, 6.093, 14.932], [1.119, 3.957, 14.995], [6.326, 10.494, 14.967], [3.426, 4.163, 15.729], [6.044, 1.903, 15.74], [2.272, 10.784, 15.718], [4.744, 8.542, 15.744], [0.891, 6.302, 15.832], [0.688, 8.767, 16.58], [1.982, 2.17, 16.54], [3.187, 6.601, 16.555], [4.526, 11.008, 16.543], [5.723, 4.358, 16.592], [2.984, 9.018, 17.364], [4.26, 2.385, 17.366], [5.487, 6.797, 17.382], [0.472, 0.167, 17.351], [1.682, 4.567, 17.397], [1.414, 7.022, 18.202], [2.743, 0.406, 18.171], [3.96, 4.82, 18.193], [5.288, 9.243, 18.172], [0.18, 2.598, 18.186], [3.704, 7.254, 18.99], [5.05, 0.625, 18.971], [6.267, 5.041, 19.001], [1.215, 9.476, 19.001], [2.465, 2.821, 19.009], [3.532, 9.695, 19.795], [4.774, 3.063, 19.817], [6.01, 7.501, 19.804], [0.968, 0.845, 19.82], [2.178, 5.26, 19.816], [1.898, 7.736, 20.659], [3.25, 1.043, 20.611], [4.471, 5.5, 20.614], [5.84, 9.94, 20.647], [0.667, 3.302, 20.68]]}}, {"contact_face": "(101)", "contact_strains_percent": [-2.8, -4.6], "area_angstrom2": 35.2, "formula": "Ga36N36Ni36W8", "electron_barrier_eV": 1.07, "hole_barrier_eV": 2.08, "interface_energy_J_per_m2": 2.22, "rough_electron_barrier_at_the_opposite_face_eV": 1.18, "k_mesh": [6, 4, 1], "largest_force_eV_per_angstrom": 0.065, "relaxation_settled": true, "thickest_mixed_layer_angstrom": 0.0, "contact_atoms": 44, "contact_atoms_over_3.6_angstrom_from_the_semiconductors": 29, "structure_from_the_learned_potential": {"lattice_angstrom": [[0.0, 5.523, 0.0], [-6.377, 0.0, 0.0], [1.994, 0.356, 37.304]], "species": ["Ni", "Ni", "Ni", "Ni", "Ni", "Ni", "W", "W", "Ni", "Ni", "Ni", "N", "N", "N", "N", "Ga", "Ga", "Ga", "Ga", "N", "N", "N", "N", "Ga", "Ga", "Ga", "Ga", "N", "N", "N", "N", "Ga", "Ga", "Ga", "Ga", "N", "N", "N", "N", "Ga", "Ga", "Ga", "Ga", "N", "N", "N", "N", "Ga", "Ga", "Ga", "Ga", "N", "N", "N", "N", "Ga", "Ga", "Ga", "Ga", "N", "N", "N", "N", "Ga", "Ga", "Ga", "Ga", "N", "N", "N", "N", "Ga", "Ga", "Ga", "Ga", "N", "N", "N", "N", "Ga", "Ga", "Ga", "Ga", "Ni", "Ni", "Ni", "Ni", "Ni", "Ni", "Ni", "Ni", "Ni", "W", "W", "Ni", "Ni", "Ni", "Ni", "Ni", "Ni", "Ni", "Ni", "W", "W", "Ni", "Ni", "Ni", "Ni", "Ni", "Ni", "Ni", "Ni", "W", "W", "Ni", "Ni"], "cartesian_positions_angstrom": [[-3.134, 0.65, -14.908], [0.049, 3.43, -14.858], [-0.85, 1.193, -14.336], [-4.066, 4.006, -14.295], [-4.969, 1.694, -13.732], [-1.751, 4.565, -13.702], [-2.633, 2.326, -13.1], [-5.98, 5.216, -12.799], [-0.421, 2.83, -12.562], [-3.515, 0.122, -12.471], [-4.546, 3.304, -12.112], [-1.611, 2.718, -10.901], [-6.352, 5.503, -10.816], [-3.196, 0.01, -10.616], [-4.78, 2.78, -10.394], [-1.605, 4.558, -10.175], [-0.03, 1.819, -10.092], [-3.155, 1.825, -10.02], [-4.771, 4.654, -9.934], [-1.582, 4.587, -8.178], [-0.024, 1.824, -8.128], [-3.158, 1.846, -8.075], [-4.79, 4.632, -8.024], [-4.788, 2.75, -7.479], [-3.158, 5.523, -7.453], [-1.582, 2.775, -7.452], [-0.028, 0.004, -7.445], [-3.178, -0.002, -5.508], [-4.785, 2.754, -5.522], [-0.009, 0.002, -5.504], [-1.589, 2.769, -5.509], [-4.781, 4.599, -4.875], [0.002, 1.844, -4.863], [-1.593, 4.603, -4.854], [-3.187, 1.843, -4.871], [-4.783, 4.602, -2.917], [0.0, 1.841, -2.917], [-1.594, 4.602, -2.917], [-3.188, 1.841, -2.917], [-3.188, 0.0, -2.277], [-4.783, 2.761, -2.277], [0.0, 0.0, -2.277], [-1.594, 2.761, -2.277], [-3.188, 0.0, -0.32], [-4.783, 2.761, -0.32], [0.0, 0.0, -0.32], [-1.594, 2.761, -0.32], [-4.783, 4.602, 0.32], [0.0, 1.841, 0.32], [-1.594, 4.602, 0.32], [-3.188, 1.841, 0.32], [-4.783, 4.602, 2.277], [0.0, 1.841, 2.277], [-1.594, 4.602, 2.277], [-3.188, 1.841, 2.277], [-3.188, 0.0, 2.917], [-4.783, 2.761, 2.917], [0.0, 0.0, 2.917], [-1.594, 2.761, 2.917], [-3.186, -0.001, 4.877], [-4.787, 2.759, 4.879], [-0.002, -0.001, 4.875], [-1.597, 2.762, 4.88], [-4.782, 4.605, 5.494], [-0.005, 1.837, 5.504], [-1.592, 4.602, 5.507], [-3.19, 1.84, 5.503], [-4.779, 4.607, 7.452], [-0.013, 1.831, 7.472], [-1.587, 4.602, 7.478], [-3.197, 1.84, 7.472], [-1.603, 2.762, 8.083], [-4.8, 2.774, 8.062], [-3.188, 5.517, 8.085], [-6.362, 5.512, 8.107], [-4.829, 2.779, 10.013], [-1.62, 2.769, 10.063], [-6.326, 5.491, 10.076], [-3.192, 5.514, 10.059], [-3.3, 1.845, 10.631], [-6.364, 1.791, 10.685], [-1.553, 4.643, 10.766], [-4.737, 4.59, 10.839], [-1.733, 2.658, 12.136], [-2.673, 0.416, 12.541], [-5.816, 3.217, 12.604], [-3.585, 3.79, 13.083], [-0.331, 0.964, 13.117], [-4.446, 1.571, 13.688], [-1.269, 4.36, 13.748], [-5.358, 4.9, 14.32], [-2.182, 2.122, 14.353], [-3.079, 5.427, 14.958], [-6.25, 2.652, 14.959], [-3.954, 3.197, 15.567], [-0.764, 0.44, 15.581], [-1.689, 3.756, 16.217], [-4.884, 0.998, 16.218], [-5.766, 4.332, 16.791], [-2.582, 1.571, 16.802], [-3.504, 4.88, 17.439], [-0.317, 2.12, 17.438], [-1.205, 5.427, 18.053], [-4.391, 2.667, 18.049], [-2.095, 3.208, 18.674], [-5.284, 0.452, 18.666], [-6.205, 3.757, 19.29], [-3.02, 0.998, 19.303], [-3.907, 4.334, 19.904], [-0.728, 1.576, 19.907], [-1.642, 4.881, 20.53], [-4.839, 2.136, 20.532], [-5.712, 5.419, 21.117], [-2.546, 2.671, 21.146], [-0.245, 3.22, 21.782], [-3.423, 0.444, 21.76]]}, "structure_relaxed_in_r2scan": {"lattice_angstrom": [[0.0, 5.523, 0.0], [-6.377, 0.0, 0.0], [1.973, 0.362, 37.346]], "species": ["Ni", "Ni", "Ni", "Ni", "Ni", "Ni", "W", "W", "Ni", "Ni", "Ni", "N", "N", "N", "N", "Ga", "Ga", "Ga", "Ga", "N", "N", "N", "N", "Ga", "Ga", "Ga", "Ga", "N", "N", "N", "N", "Ga", "Ga", "Ga", "Ga", "N", "N", "N", "N", "Ga", "Ga", "Ga", "Ga", "N", "N", "N", "N", "Ga", "Ga", "Ga", "Ga", "N", "N", "N", "N", "Ga", "Ga", "Ga", "Ga", "N", "N", "N", "N", "Ga", "Ga", "Ga", "Ga", "N", "N", "N", "N", "Ga", "Ga", "Ga", "Ga", "N", "N", "N", "N", "Ga", "Ga", "Ga", "Ga", "Ni", "Ni", "Ni", "Ni", "Ni", "Ni", "Ni", "Ni", "Ni", "W", "W", "Ni", "Ni", "Ni", "Ni", "Ni", "Ni", "Ni", "Ni", "W", "W", "Ni", "Ni", "Ni", "Ni", "Ni", "Ni", "Ni", "Ni", "W", "W", "Ni", "Ni"], "cartesian_positions_angstrom": [[-3.112, 0.71, -14.895], [0.078, 3.48, -14.863], [-0.824, 1.24, -14.332], [-4.028, 4.051, -14.295], [-4.946, 1.748, -13.732], [-1.736, 4.612, -13.71], [-2.605, 2.363, -13.081], [-5.967, 5.261, -12.822], [-0.385, 2.859, -12.558], [-3.492, 0.17, -12.486], [-4.521, 3.354, -12.112], [-1.618, 2.714, -10.892], [-6.356, 5.493, -10.808], [-3.205, 0.005, -10.617], [-4.795, 2.781, -10.404], [-1.61, 4.561, -10.182], [-0.038, 1.805, -10.105], [-3.17, 1.822, -10.028], [-4.787, 4.653, -9.937], [-1.588, 4.585, -8.166], [-0.029, 1.82, -8.124], [-3.168, 1.842, -8.072], [-4.794, 4.627, -8.017], [-4.795, 2.746, -7.488], [-3.163, 5.519, -7.46], [-1.588, 2.769, -7.461], [-0.032, 0.0, -7.449], [-3.181, -0.003, -5.504], [-4.788, 2.754, -5.519], [-0.011, 0.002, -5.498], [-1.592, 2.768, -5.506], [-4.784, 4.599, -4.883], [-0.002, 1.843, -4.87], [-1.596, 4.602, -4.861], [-3.19, 1.842, -4.878], [-4.783, 4.602, -2.917], [0.0, 1.841, -2.917], [-1.594, 4.602, -2.917], [-3.188, 1.841, -2.917], [-3.188, 0.0, -2.277], [-4.783, 2.761, -2.277], [0.0, 0.0, -2.277], [-1.594, 2.761, -2.277], [-3.188, 0.0, -0.32], [-4.783, 2.761, -0.32], [0.0, 0.0, -0.32], [-1.594, 2.761, -0.32], [-4.783, 4.602, 0.32], [0.0, 1.841, 0.32], [-1.594, 4.602, 0.32], [-3.188, 1.841, 0.32], [-4.783, 4.602, 2.277], [0.0, 1.841, 2.277], [-1.594, 4.602, 2.277], [-3.188, 1.841, 2.277], [-3.188, 0.0, 2.917], [-4.783, 2.761, 2.917], [0.0, 0.0, 2.917], [-1.594, 2.761, 2.917], [-3.184, -0.011, 4.869], [-4.786, 2.749, 4.87], [0.0, -0.01, 4.865], [-1.594, 2.752, 4.869], [-4.783, 4.594, 5.5], [-0.005, 1.826, 5.51], [-1.589, 4.592, 5.511], [-3.188, 1.831, 5.505], [-4.78, 4.584, 7.445], [-0.012, 1.809, 7.464], [-1.58, 4.582, 7.465], [-3.191, 1.819, 7.457], [-1.599, 2.742, 8.098], [-4.796, 2.745, 8.074], [-3.184, 5.49, 8.086], [-6.36, 5.491, 8.13], [-4.809, 2.728, 10.007], [-1.602, 2.738, 10.047], [-6.318, 5.465, 10.091], [-3.183, 5.47, 10.031], [-3.272, 1.796, 10.641], [-6.356, 1.773, 10.734], [-1.554, 4.618, 10.789], [-4.713, 4.537, 10.841], [-1.765, 2.684, 12.166], [-2.679, 0.43, 12.595], [-5.845, 3.241, 12.63], [-3.614, 3.821, 13.09], [-0.35, 0.99, 13.132], [-4.464, 1.602, 13.699], [-1.284, 4.396, 13.774], [-5.371, 4.933, 14.33], [-2.193, 2.149, 14.377], [-3.102, 5.457, 15.008], [-6.266, 2.69, 14.996], [-3.955, 3.226, 15.588], [-0.765, 0.475, 15.603], [-1.693, 3.804, 16.24], [-4.886, 1.048, 16.244], [-5.761, 4.354, 16.815], [-2.581, 1.602, 16.821], [-3.502, 4.925, 17.475], [-0.311, 2.165, 17.465], [-1.195, 5.468, 18.084], [-4.386, 2.708, 18.086], [-2.09, 3.254, 18.708], [-5.279, 0.49, 18.701], [-6.198, 3.809, 19.329], [-3.012, 1.055, 19.334], [-3.901, 4.372, 19.948], [-0.715, 1.606, 19.936], [-1.633, 4.934, 20.571], [-4.828, 2.181, 20.575], [-5.707, 5.468, 21.168], [-2.529, 2.717, 21.182], [-0.233, 3.268, 21.816], [-3.417, 0.49, 21.802]]}}, {"contact_face": "(110)", "contact_strains_percent": [-0.9, -5.7], "area_angstrom2": 52.8, "formula": "Ga54N54Ni52W12", "electron_barrier_eV": 0.82, "hole_barrier_eV": 2.33, "interface_energy_J_per_m2": 2.45, "rough_electron_barrier_at_the_opposite_face_eV": 1.71, "k_mesh": [4, 4, 1], "largest_force_eV_per_angstrom": 0.072, "relaxation_settled": true, "thickest_mixed_layer_angstrom": 0.0, "contact_atoms": 64, "contact_atoms_over_3.6_angstrom_from_the_semiconductors": 42, "structure_from_the_learned_potential": {"lattice_angstrom": [[-6.377, 0.0, 0.0], [1.594, -8.284, 0.0], [1.184, 1.167, 37.172]], "species": ["Ni", "Ni", "Ni", "Ni", "W", "W", "W", "W", "Ni", "Ni", "Ni", "Ni", "Ni", "Ni", "Ni", "N", "N", "N", "N", "N", "N", "Ga", "Ga", "Ga", "Ga", "Ga", "Ga", "N", "N", "N", "N", "N", "N", "Ga", "Ga", "Ga", "Ga", "Ga", "Ga", "N", "N", "N", "N", "N", "N", "Ga", "Ga", "Ga", "Ga", "Ga", "Ga", "N", "N", "N", "N", "N", "N", "Ga", "Ga", "Ga", "Ga", "Ga", "Ga", "N", "N", "N", "N", "N", "N", "Ga", "Ga", "Ga", "Ga", "Ga", "Ga", "N", "N", "N", "N", "N", "N", "Ga", "Ga", "Ga", "Ga", "Ga", "Ga", "N", "N", "N", "N", "N", "N", "Ga", "Ga", "Ga", "Ga", "Ga", "Ga", "N", "N", "N", "N", "N", "N", "Ga", "Ga", "Ga", "Ga", "Ga", "Ga", "N", "N", "N", "N", "N", "N", "Ga", "Ga", "Ga", "Ga", "Ga", "Ga", "Ni", "Ni", "Ni", "Ni", "Ni", "Ni", "Ni", "Ni", "Ni", "Ni", "Ni", "Ni", "Ni", "W", "W", "W", "W", "Ni", "Ni", "Ni", "Ni", "Ni", "Ni", "Ni", "Ni", "Ni", "Ni", "Ni", "Ni", "Ni", "Ni", "Ni", "Ni", "W", "W", "W", "W", "Ni", "Ni", "Ni", "Ni", "Ni", "Ni", "Ni", "Ni", "Ni", "Ni", "Ni", "Ni"], "cartesian_positions_angstrom": [[-5.262, -2.668, -14.842], [-2.379, -0.557, -14.725], [-4.397, -6.821, -14.593], [-1.611, -4.649, -14.528], [-3.076, -2.722, -13.897], [-2.111, -6.954, -13.856], [-0.147, -0.93, -13.794], [0.71, -4.821, -13.787], [0.166, -7.226, -13.097], [-3.424, -5.148, -12.746], [-1.144, -2.926, -12.597], [-3.176, -0.55, -12.456], [-4.986, -2.685, -12.452], [-3.988, -7.731, -12.298], [-0.975, -5.288, -12.226], [-3.209, -5.496, -10.808], [-1.528, -2.745, -10.731], [-3.178, -0.074, -10.636], [-4.785, -2.776, -10.616], [-4.698, -8.242, -10.611], [-0.086, -5.537, -10.597], [-3.144, -3.665, -10.124], [-1.519, -0.908, -10.102], [-4.815, -6.391, -10.077], [-1.669, -6.513, -10.046], [0.004, -3.693, -10.012], [-4.764, -0.952, -9.987], [-3.168, -3.68, -8.136], [-1.574, -0.916, -8.115], [-4.788, -6.42, -8.108], [-1.624, -6.456, -8.097], [0.002, -3.681, -8.069], [-4.774, -0.932, -8.047], [-4.776, -8.27, -7.467], [-0.018, -5.528, -7.467], [-1.591, -2.749, -7.465], [-3.197, -5.509, -7.463], [-3.172, -0.012, -7.456], [-4.766, -2.776, -7.455], [-3.19, -5.518, -5.509], [-4.778, -2.768, -5.503], [-0.005, -5.527, -5.512], [-1.594, -2.758, -5.509], [-3.181, -0.001, -5.504], [0.002, 0.004, -5.509], [-4.784, -6.441, -4.871], [0.0, -3.684, -4.873], [-1.597, -6.444, -4.87], [-3.184, -3.68, -4.866], [-4.78, -0.921, -4.874], [-1.588, -0.918, -4.868], [-4.783, -6.443, -2.917], [0.0, -3.682, -2.917], [-1.594, -6.443, -2.917], [-3.188, -3.682, -2.917], [-4.783, -0.92, -2.917], [-1.594, -0.92, -2.917], [-3.188, -5.522, -2.277], [-4.783, -2.761, -2.277], [0.0, -5.522, -2.277], [-1.594, -2.761, -2.277], [-3.188, 0.0, -2.277], [0.0, 0.0, -2.277], [-3.188, -5.522, -0.32], [-4.783, -2.761, -0.32], [0.0, -5.522, -0.32], [-1.594, -2.761, -0.32], [-3.188, 0.0, -0.32], [0.0, 0.0, -0.32], [-4.783, -6.443, 0.32], [0.0, -3.682, 0.32], [-1.594, -6.443, 0.32], [-3.188, -3.682, 0.32], [-4.783, -0.92, 0.32], [-1.594, -0.92, 0.32], [-4.783, -6.443, 2.277], [0.0, -3.682, 2.277], [-1.594, -6.443, 2.277], [-3.188, -3.682, 2.277], [-4.783, -0.92, 2.277], [-1.594, -0.92, 2.277], [-3.188, -5.522, 2.917], [-4.783, -2.761, 2.917], [0.0, -5.522, 2.917], [-1.594, -2.761, 2.917], [-3.188, 0.0, 2.917], [0.0, 0.0, 2.917], [-3.19, -5.518, 4.879], [-4.781, -2.764, 4.873], [-0.005, -5.523, 4.879], [-1.595, -2.764, 4.881], [-3.189, -0.003, 4.876], [0.003, -0.002, 4.879], [-4.783, -6.442, 5.496], [0.005, -3.679, 5.502], [-1.601, -6.447, 5.5], [-3.192, -3.678, 5.514], [-4.78, -0.929, 5.503], [-1.593, -0.922, 5.503], [0.012, -3.679, 7.465], [-4.778, -0.938, 7.466], [-4.787, -6.438, 7.46], [-1.612, -6.454, 7.463], [-1.588, -0.924, 7.465], [-3.196, -3.672, 7.488], [-4.766, -8.283, 8.058], [-3.196, -5.514, 8.083], [-0.019, -5.521, 8.056], [-1.582, -2.769, 8.083], [-3.192, -0.016, 8.087], [-4.79, -2.759, 8.144], [-0.056, -5.528, 10.004], [-4.751, -8.268, 10.017], [-1.548, -2.769, 10.041], [-3.174, -0.051, 10.053], [-3.21, -5.494, 10.053], [-4.806, -2.728, 10.157], [-1.511, -0.92, 10.639], [-4.879, -6.434, 10.622], [-1.599, -6.52, 10.689], [-3.142, -3.571, 10.753], [-0.039, -3.733, 10.806], [-4.777, -0.889, 10.87], [-3.31, -5.514, 12.076], [-4.842, -3.417, 12.64], [-4.1, -7.709, 12.663], [-1.088, -5.331, 12.744], [-2.238, -1.273, 12.794], [-1.812, -7.612, 13.3], [0.116, -1.583, 13.328], [-2.544, -3.558, 13.397], [-5.296, -5.714, 13.458], [-3.99, -1.69, 14.225], [0.419, -7.942, 14.202], [-0.281, -3.764, 14.283], [-3.065, -5.836, 14.333], [-4.402, -3.959, 15.062], [-3.67, -8.118, 15.05], [-0.801, -6.061, 15.112], [-1.642, -1.918, 15.104], [-5.751, -2.092, 15.942], [-2.139, -4.173, 15.949], [-4.925, -6.234, 15.963], [-2.992, -0.035, 15.885], [-0.727, -0.199, 16.733], [-3.497, -2.28, 16.754], [0.112, -4.345, 16.756], [-2.678, -6.43, 16.768], [-1.231, -2.47, 17.564], [-4.004, -4.533, 17.561], [-0.419, -6.612, 17.569], [-4.834, -0.387, 17.534], [-2.583, -0.576, 18.343], [-5.354, -2.64, 18.372], [-1.758, -4.721, 18.383], [-4.538, -6.779, 18.387], [-3.088, -2.847, 19.224], [0.512, -4.898, 19.214], [-2.274, -6.982, 19.236], [-0.312, -0.754, 19.191], [-0.818, -3.029, 20.071], [-3.597, -5.103, 20.085], [-0.0, -7.145, 20.064], [-4.434, -0.956, 20.008], [-2.177, -1.112, 20.831], [-4.948, -3.207, 20.892], [-1.346, -5.274, 20.901], [-4.123, -7.354, 20.916], [-2.645, -3.408, 21.715], [0.924, -5.39, 21.691], [-1.881, -7.532, 21.727], [0.046, -1.333, 21.658]]}, "structure_relaxed_in_r2scan": {"lattice_angstrom": [[-6.377, 0.0, 0.0], [1.594, -8.284, 0.0], [1.14, 1.222, 37.233]], "species": ["Ni", "Ni", "Ni", "Ni", "W", "W", "W", "W", "Ni", "Ni", "Ni", "Ni", "Ni", "Ni", "Ni", "N", "N", "N", "N", "N", "N", "Ga", "Ga", "Ga", "Ga", "Ga", "Ga", "N", "N", "N", "N", "N", "N", "Ga", "Ga", "Ga", "Ga", "Ga", "Ga", "N", "N", "N", "N", "N", "N", "Ga", "Ga", "Ga", "Ga", "Ga", "Ga", "N", "N", "N", "N", "N", "N", "Ga", "Ga", "Ga", "Ga", "Ga", "Ga", "N", "N", "N", "N", "N", "N", "Ga", "Ga", "Ga", "Ga", "Ga", "Ga", "N", "N", "N", "N", "N", "N", "Ga", "Ga", "Ga", "Ga", "Ga", "Ga", "N", "N", "N", "N", "N", "N", "Ga", "Ga", "Ga", "Ga", "Ga", "Ga", "N", "N", "N", "N", "N", "N", "Ga", "Ga", "Ga", "Ga", "Ga", "Ga", "N", "N", "N", "N", "N", "N", "Ga", "Ga", "Ga", "Ga", "Ga", "Ga", "Ni", "Ni", "Ni", "Ni", "Ni", "Ni", "Ni", "Ni", "Ni", "Ni", "Ni", "Ni", "Ni", "W", "W", "W", "W", "Ni", "Ni", "Ni", "Ni", "Ni", "Ni", "Ni", "Ni", "Ni", "Ni", "Ni", "Ni", "Ni", "Ni", "Ni", "Ni", "W", "W", "W", "W", "Ni", "Ni", "Ni", "Ni", "Ni", "Ni", "Ni", "Ni", "Ni", "Ni", "Ni", "Ni"], "cartesian_positions_angstrom": [[-5.259, -2.684, -14.857], [-2.359, -0.555, -14.707], [-4.377, -6.833, -14.602], [-1.597, -4.651, -14.523], [-3.085, -2.696, -13.917], [-2.106, -6.938, -13.878], [-0.114, -0.901, -13.853], [0.718, -4.82, -13.83], [0.193, -7.216, -13.089], [-3.428, -5.153, -12.735], [-1.116, -2.914, -12.623], [-3.181, -0.531, -12.458], [-4.983, -2.681, -12.46], [-3.973, -7.744, -12.294], [-0.958, -5.276, -12.232], [-3.212, -5.497, -10.778], [-1.531, -2.743, -10.746], [-3.194, -0.062, -10.633], [-4.776, -2.778, -10.612], [-4.715, -8.242, -10.611], [-0.09, -5.544, -10.601], [-3.142, -3.663, -10.116], [-1.533, -0.908, -10.103], [-4.817, -6.39, -10.074], [-1.674, -6.506, -10.035], [0.007, -3.692, -10.025], [-4.777, -0.953, -9.99], [-3.168, -3.679, -8.127], [-1.58, -0.918, -8.117], [-4.793, -6.422, -8.103], [-1.625, -6.458, -8.085], [-0.0, -3.683, -8.075], [-4.78, -0.932, -8.047], [-4.782, -8.272, -7.467], [-0.021, -5.529, -7.465], [-1.591, -2.751, -7.463], [-3.2, -5.51, -7.461], [-3.178, -0.014, -7.455], [-4.768, -2.778, -7.457], [-3.192, -5.517, -5.506], [-4.779, -2.766, -5.502], [-0.008, -5.524, -5.508], [-1.594, -2.757, -5.506], [-3.184, -0.001, -5.501], [0.0, 0.006, -5.507], [-4.787, -6.439, -4.873], [-0.001, -3.682, -4.874], [-1.599, -6.443, -4.872], [-3.185, -3.679, -4.868], [-4.783, -0.92, -4.876], [-1.59, -0.917, -4.87], [-4.783, -6.443, -2.917], [0.0, -3.682, -2.917], [-1.594, -6.443, -2.917], [-3.188, -3.682, -2.917], [-4.783, -0.92, -2.917], [-1.594, -0.92, -2.917], [-3.188, -5.522, -2.277], [-4.783, -2.761, -2.277], [0.0, -5.522, -2.277], [-1.594, -2.761, -2.277], [-3.188, 0.0, -2.277], [0.0, 0.0, -2.277], [-3.188, -5.522, -0.32], [-4.783, -2.761, -0.32], [0.0, -5.522, -0.32], [-1.594, -2.761, -0.32], [-3.188, 0.0, -0.32], [0.0, 0.0, -0.32], [-4.783, -6.443, 0.32], [0.0, -3.682, 0.32], [-1.594, -6.443, 0.32], [-3.188, -3.682, 0.32], [-4.783, -0.92, 0.32], [-1.594, -0.92, 0.32], [-4.783, -6.443, 2.277], [0.0, -3.682, 2.277], [-1.594, -6.443, 2.277], [-3.188, -3.682, 2.277], [-4.783, -0.92, 2.277], [-1.594, -0.92, 2.277], [-3.188, -5.522, 2.917], [-4.783, -2.761, 2.917], [0.0, -5.522, 2.917], [-1.594, -2.761, 2.917], [-3.188, 0.0, 2.917], [0.0, 0.0, 2.917], [-3.186, -5.519, 4.876], [-4.778, -2.764, 4.872], [-0.001, -5.524, 4.877], [-1.591, -2.764, 4.878], [-3.185, -0.005, 4.875], [0.007, -0.004, 4.877], [-4.779, -6.443, 5.495], [0.008, -3.68, 5.504], [-1.597, -6.449, 5.5], [-3.188, -3.678, 5.513], [-4.775, -0.93, 5.506], [-1.59, -0.924, 5.505], [0.019, -3.683, 7.462], [-4.769, -0.942, 7.465], [-4.778, -6.444, 7.452], [-1.604, -6.461, 7.459], [-1.58, -0.93, 7.463], [-3.188, -3.675, 7.48], [-4.759, -8.289, 8.064], [-3.186, -5.518, 8.082], [-0.01, -5.528, 8.058], [-1.575, -2.775, 8.095], [-3.181, -0.023, 8.101], [-4.782, -2.765, 8.149], [-0.033, -5.538, 9.998], [-4.742, -8.273, 10.013], [-1.534, -2.781, 10.045], [-3.159, -0.055, 10.061], [-3.188, -5.498, 10.031], [-4.785, -2.731, 10.143], [-1.492, -0.933, 10.666], [-4.852, -6.438, 10.616], [-1.583, -6.517, 10.7], [-3.13, -3.585, 10.772], [-0.013, -3.744, 10.811], [-4.767, -0.892, 10.87], [-3.31, -5.535, 12.087], [-4.838, -3.468, 12.659], [-4.118, -7.746, 12.652], [-1.08, -5.344, 12.755], [-2.225, -1.287, 12.809], [-1.825, -7.628, 13.265], [0.127, -1.615, 13.347], [-2.545, -3.581, 13.403], [-5.29, -5.756, 13.479], [-3.998, -1.704, 14.194], [0.402, -7.947, 14.184], [-0.287, -3.785, 14.271], [-3.05, -5.837, 14.323], [-4.403, -3.978, 15.099], [-3.676, -8.128, 15.061], [-0.804, -6.085, 15.153], [-1.646, -1.929, 15.117], [-5.756, -2.087, 15.923], [-2.14, -4.161, 15.943], [-4.925, -6.232, 15.963], [-3.009, -0.041, 15.874], [-0.74, -0.189, 16.726], [-3.508, -2.278, 16.756], [0.111, -4.343, 16.767], [-2.682, -6.426, 16.768], [-1.235, -2.454, 17.584], [-3.999, -4.529, 17.598], [-0.421, -6.605, 17.606], [-4.842, -0.378, 17.558], [-2.599, -0.566, 18.371], [-5.364, -2.625, 18.4], [-1.756, -4.699, 18.413], [-4.55, -6.762, 18.407], [-3.105, -2.822, 19.25], [0.502, -4.88, 19.257], [-2.294, -6.955, 19.254], [-0.33, -0.729, 19.218], [-0.839, -2.996, 20.087], [-3.607, -5.071, 20.12], [-0.025, -7.125, 20.104], [-4.464, -0.929, 20.048], [-2.207, -1.091, 20.866], [-4.971, -3.169, 20.918], [-1.366, -5.239, 20.932], [-4.151, -7.309, 20.944], [-2.665, -3.366, 21.787], [0.898, -5.346, 21.749], [-1.888, -7.498, 21.755], [0.013, -1.29, 21.729]]}}], "run_times": ["structure search with the learned potential PET-MAD, 3 runs (116 to 225 atoms): 682 to 1,726 s each on 16 vCPUs (AMD EPYC).", "r²SCAN relaxation in our DFT code, 3 runs (116 to 225 atoms): 121 to 348 s each on 16 vCPUs (AMD EPYC).", "r²SCAN single point in our DFT code (225 atoms): 1,228 s on 16 vCPUs (AMD EPYC).", "r²SCAN single point in our DFT code, 2 runs (116 to 172 atoms): 197 to 317 s each on 16 vCPUs (AMD EPYC)."]}